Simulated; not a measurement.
{"formula": "AcFeN2", "space_group": "P3_121", "property": "magnetocrystalline anisotropy and orbital moments", "method": {"name": "r²SCAN with spin–orbit coupling, in the projected form, by second variation, without the spins' canting", "program": "dft", "known_error": "On insulators with first-row d³ or high-spin d⁵ ions in our tests, it missed the measured anisotropy by up to 0.35 meV per magnetic atom. On eight of those in the DFT code, second variation missed by up to 0.13 meV, which was half of that crystal's measured value, and gave the wrong sign for one with a tiny anisotropy. r²SCAN has no unique form for spins that can tilt. On 60 random magnets with small cells, in the DFT code but with older PAW data and coarser k-meshes, the spin–orbit part in its multicollinear form, which we trust less, differed from the projected form's by a median of 21%, and had the other sign for 6."}, "notes": ["With so heavy an element, second variation can be a third off a self-consistent result.", "The anisotropy is for 0 K, and includes the dipolar energy. We haven't tested the orbital moments against measurements.", "The remaining notes are on the crystal's structure and ground state.", "r²SCAN can choose the wrong magnetic order, or give one to a crystal that really has none."], "caution": "Some of these results are doubtful; see the notes after them.", "values": {"anisotropy_constant_MJ_per_m3": -0.32, "anisotropy_energy_meV_per_magnetic_atom": -0.13, "easy_plane_at_right_angles_to": "c", "direction_is_clear_of_the_known_error": false, "orbital_moments_μB": {"spins along c": {"Fe": 0.026}, "spins along a": {"Fe": 0.027}}}, "structure": {"cell": {"a": 5.764, "c": 6.602}, "sites": [["Fe", "3a", 0.4225, 0, "1/3"], ["Ac", "3b", 0.3477, 0, "5/6"], ["N", "6c", 0.1332, 0.699, 0.4602]], "relaxed_in": "r²SCAN", "starting_structure": "a calculated one from the Alexandria database"}, "ground_state": {"method": "r²SCAN", "program": "dft", "energy_above_hull_meV_per_atom": 0, "magnetic_order": "antiferromagnetic"}, "notes_on_the_results": {"notes": ["In the calculated order, spins are opposed in all of the Fe–Fe pairs at 3.71 Å and in all at 4.76 Å. The real crystal's pattern can be another.", "Spin–orbit coupling is added to the collinear state by second variation. In r²SCAN the spin moments within atomic spheres are Fe ±3.00 μB. Without spin–orbit coupling, and on a rough k-mesh, the gap is about 1.4 eV.", "The spins come out lying in the plane at right angles to c. Along c they cost 0.127 meV per magnetic atom more, so K = −0.321 MJ/m³. In our tests on insulators semilocal functionals have missed by as much as this K, so which direction is easiest is in some doubt.", "In meV per magnetic atom, the energy along a less that along c is made of −0.129 from spin–orbit coupling in second variation and +0.002 from the dipolar fields between the atoms (without a sample's shape). Half the change in each element's spin–orbit energy is Fe −0.035, Ac −0.097, N +0.000. That splits what two elements cause together equally between them, and would add up to the first part if second order were exact.", "Orbital moments are means over a site's atoms, projected on orthogonalised (Löwdin) atomic orbitals, in second variation, and positive where parallel to the atom's spin.", "The dipolar part is summed over the spin density of the run without spin–orbit coupling. It leaves out each atom's field on itself, taking an atom to be all the points that lie nearest to it. With touching spheres as the atoms, it would be +0.003 meV per magnetic atom, in place of +0.002.", "In its projected form, r²SCAN sees the spin density only along the direction that is being tested, so a tilt of the spins away from that direction has no exchange field. Symmetry lets the spins cant when they lie along some of these directions. The projected form leaves out the energy of that canting, which can exceed the whole anisotropy, and reverse its sign. Second variation in the multicollinear form, which includes canting but can also give an ion a false anisotropy, above all one of spin ½, would make the whole energy along a less that along c −0.111 meV per magnetic atom, in place of −0.127.", "The finest k-mesh has 288 points, with a smearing of 0.05 eV. The directions are compared by their free energies at that smearing. The PAW data and the cutoff, of 561 eV, are the defaults of the DFT code.", "The remaining notes are on the crystal's structure and ground state.", "Without a U, the gap in r²SCAN of a compound with moments on an open d shell can be several times too narrow."]}, "run_times": {"this_property": ["r²SCAN single point (24 atoms, 36 k-points, spin-polarised): 12 s on 8 vCPUs (Intel Xeon).", "NumPy and SciPy, dipolar sum over the spin density: 11 s on 8 vCPUs (Intel Xeon).", "r²SCAN single point with force-theorem magnetic anisotropy, continued from the converged state, 3 runs (24 atoms, 36 k-points, spin-polarised): from 48 s to 3.5 min (288-point k-mesh for the non-self-consistent bands) on 8 vCPUs (Intel Xeon), summing to 7.1 min.", "Together these used 60 vCPU-minutes."]}}